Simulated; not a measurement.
{"formula": "Ti3Mn", "space_group": "Immm", "property": "Bader charges", "method": {"name": "r²SCAN, with Bader's analysis of the density", "program": "our DFT code", "known_error": "In our tests on over 100 crystals, our DFT code's and VASP's mean charges of an element differed by 0.01 e in the median, and by about 0.3 e at most, in perchlorates, where our DFT code's match a calculation with all the electrons."}, "notes": ["Sites are numbered by element in the order of the structure's list, and are given only where an element's atoms differ by 0.05 e or more.", "A Bader charge is not an oxidation state: in a salt it's usually smaller, and in an alloy it also counts how the atoms share the space.", "Our own script averages the atoms' charges, and gives any maximum of the density on a bond between two like atoms of a non-metal or metalloid to those atoms.", "Electrons between the atoms, as in an electride, count as an atom's unless the density has a maximum there."], "structure": {"cell": {"a": 3.047, "b": 4.441, "c": 8.956}, "sites": [["Ti", "2a", 0, 0, 0], ["Ti", "4j", 0.5, 0, 0.2868], ["Mn", "2c", 0.5, 0.5, 0]], "relaxed_in": "r²SCAN", "starting_structure": "a calculated one from the Alexandria database"}, "values": {"mean_charges_e": {"Ti": 0.66, "Mn": -1.99}, "charges_of_unlike_sites_e": {"Ti1": 0.91, "Ti2": 0.54}, "mean_basin_volumes_Å3": {"Ti": 13.2, "Mn": 20.9}}, "ground_state": {"method": "r²SCAN", "program": "our DFT code", "energy_above_hull_meV_per_atom": 2, "magnetic_order": "none"}, "run_times": {"this_property": ["Our DFT code, r²SCAN single point with Bader charges (4 atoms, 3,645 k-points): 37 s on 4 vCPUs (AMD EPYC)."]}}